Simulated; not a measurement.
{"formula": "MnCoGe", "space_group": "P3m1", "property": "orbital make-up of the electronic states", "method": {"name": "r²SCAN, with Löwdin's projections of the states", "program": "our DFT code", "known_error": "In our tests on 61 crystals, our DFT code and VASP agreed within 0.05 eV on a centre and 1 point on a share nine times in ten, but another choice of orbitals often changes a share by 10 to 60% of itself, and typically moves a centre by 0.1 eV, or by 0.3 for an early metal's d and 0.7 for a metal's p."}, "notes": ["Our DFT code projects the states on free atoms' orbitals, made orthogonal by Löwdin's method, and our own script averages over energy, so counts and shares are approximate.", "A shell's centre is the mean energy of the middle 80% of its filled states, over all its element's atoms, and its marks are the means around their 10% and 90% points. Its count includes its share of the bonds, so a formally empty shell has one too.", "Energies are from the Fermi level, and states are counted down to −12 eV, or −17 for Ge 4s and Ge 4p. A shell may have gaps between its marks, so its centre is a mean and needn't be a level. Weight in a distant band can pull a mark far out, and the centre too.", "Densities of states are of both spins, and are converged to about 5%, except beside narrow peaks and in dips. Those at the Fermi level are averaged over about 0.1 eV, so beside a steep edge they take in its tail.", "The rest of the states lies in shells that aren't named, such as most elements' outer s, or in no orbital, as between the atoms. Most metals' empty p shells aren't projected on, so their neighbours' counts and shares take in part of that weight.", "The remaining notes are on the crystal's structure and ground state.", "r²SCAN puts the magnetic metals Cr, Fe and Co too low in energy beside many of their compounds, so one that has been made can seem unstable, most of all where that element is among its competing phases.", "r²SCAN can give a metal moments that are too large, or that the real one lacks, and can choose the wrong order.", "r²SCAN's large moments on Mn made several metals' volumes over 5% too large in our tests."], "caution": "The crystal's structure or ground state is in some doubt; see the notes after the results.", "values": {"filled_shells": {"Mn 3d": {"electrons_per_atom": 5.7, "centre_eV": -3.05, "lower_mark_eV": -5.0, "upper_mark_eV": -1.2}, "Co 3d": {"electrons_per_atom": 8.0, "centre_eV": -2.1, "lower_mark_eV": -4.2, "upper_mark_eV": -0.8}, "Ge 4s": {"electrons_per_atom": 1.5, "centre_eV": -9.9, "lower_mark_eV": -11.5, "upper_mark_eV": -5.4}, "Ge 4p": {"electrons_per_atom": 3.3, "centre_eV": -4.36, "lower_mark_eV": -6.8, "upper_mark_eV": -1.4}}, "states_at_the_fermi_level_per_eV_per_atom": 0.35, "mean_states_per_eV_per_atom_in_ranges_from_the_fermi_level": {"−1.5 to 0 eV": 0.83, "−0.3 to 0 eV": 0.38, "0 to 0.3 eV": 0.44, "0 to 1.5 eV": 0.63}, "shares_at_the_fermi_level_percent": {"Co 3d": 49, "Mn 3d": 26, "Ge 4p": 16, "Ge 4s": 2, "the rest": 7}, "states_at_the_fermi_level_per_eV_per_atom_of_its_element": {"Mn 3d": 0.27, "Co 3d": 0.51, "Ge 4s": 0.021, "Ge 4p": 0.17}}, "structure": {"cell": {"a": 4.05, "c": 5.414}, "sites": [["Mn", "1a", 0, 0, 0], ["Mn", "1a", 0, 0, 0.4982], ["Co", "1b", "1/3", "2/3", 0.2178], ["Co", "1c", "2/3", "1/3", 0.7159], ["Ge", "1b", "1/3", "2/3", 0.7556], ["Ge", "1c", "2/3", "1/3", 0.26]], "relaxed_in": "r²SCAN", "starting_structure": "a calculated one from the Materials Project"}, "ground_state": {"method": "r²SCAN", "program": "our DFT code", "energy_above_hull_meV_per_atom": 66, "magnetic_order": "antiferromagnetic", "kind_of_order_is_decided_in_this_method": false}, "notes_on_the_results": {"notes": ["Within 1.5 eV of the Fermi level the density of states, per eV and atom and averaged over about 0.1 eV, is highest (1.39) at −1.15 eV. It stays above half of that from −2.68 to −0.58 eV. Within 1.5 eV of the Fermi level it is lowest (0.34) at −0.05 eV.", "The remaining notes are on the crystal's structure and ground state.", "The crystal's structure is within 0.1 Å of space group P6_3mc.", "The crystal's relaxation began in space group P6_3/mmc with 6 atoms in the primitive cell, and didn't keep that symmetry.", "The crystal lies 66 meV per atom above another structure of this formula, one built by analogy with a form of MnRhGe, in space group Ima2.", "Another structure of this formula, one from the Materials Project in space group Pnma, lies 45 meV per atom below the crystal.", "The magnetic order is undecided, since the lowest states are too close to rank with confidence.", "Against the structure on which the magnetic orders were first compared, the lowest one's relaxation strains the crystal by up to 1.4% and shifts atoms by up to 0.14 Å."]}, "run_times": {"this_property": ["Our DFT code, r²SCAN single point with density of states (12 atoms, 400 k-points, 2,166-point k-mesh for the density of states, spin-polarised): 66 s on 16 vCPUs (Intel Xeon)."]}}